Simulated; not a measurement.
{"film": "amorphous In–Ga–Zn oxide (In:Ga:Zn = 1:4:1)", "defect": "none", "method": "Plane-wave PAW DFT in VASP 6.6.1, with the potentials In_d, Ga_d_GW, Zn, O and H, at 450 eV, in a periodic amorphous cell of about 72 metal atoms, made self-consistent at the one k-point (¼, ¼, ¼). Each run begins with a rough one in PBEsol, which in a charged cell gives a BRMIX warning, as it starts from neutral atoms. Every run is a single point at a structure that r²SCAN relaxed in our DFT code, in a cell that a learned potential had quenched. r²SCAN and LAK are meta-GGAs, and HSE06 is a screened hybrid. A quadrupole coupling, as NMR sees it, is C_Q = eQV_zz/h, where V_zz is the largest principal value in size of the electric field gradient at the nucleus, with the atoms at rest and no spin. η is that tensor's asymmetry, from 0 to 1, and near 1 the sign of C_Q means little. Q is 2.85783 for ²H, −25.58 for ¹⁷O, 772 for ¹¹⁵In, 107 for ⁷¹Ga and 122 for ⁶⁷Zn, in mb (Pyykkö, Mol. Phys. 116, 1328, 2018), the last good to 8%. The cores are frozen, so their polarisation is left out. Semicore r²SCAN frees the s and p shells under the metals' d shells, with their _sv_GW potentials at 520 eV. In, Ga and Zn count as bonded to O within 2.65, 2.35 and 2.5 Å, and to H within 2.45, 2.2 and 2.25, and H to O within 1.3.", "film's_making": "The film is modelled by 8 cubic, periodic and stoichiometric cells of 174 atoms, with no surface and no hydrogen of their own. A learned potential cooled each from a melt, at 10 K/ps from 1,900 to 700 K, at no pressure. r²SCAN relaxed the cells to zero pressure, though a cube keeps a shear stress of about 1 GPa, and aged them: it put a vacancy (neutral, and +2) or a proton at each O, or a hydride beside each metal atom, relaxed, undid that and relaxed again, and kept any form that was over 0.04 eV lower with no O–O or metal–metal bond. A wider search can still find lower ones. A sputtered or ALD film isn't made so, and its structure may differ.", "known_errors": "Against PySCF's r²SCAN with all electrons in 11 small molecules, the gradients at In, Ga and Zn were on average 10 to 12% too small with the usual potentials, and 2 to 4% with semicore ones, which free the next s and p shells. With either they were about 4% too small at O, and 3% too large at H. In four cells of amorphous InGaZnO₄, semicore potentials raised In's by 10%, Ga's by 9% and Zn's by 4%. No value here is corrected for that. In five defects' cells with the usual potentials, a cutoff of 600 eV or four k-points moved an element's in r²SCAN by under 1% on average. No larger cell was tried, and no second code has repeated a film.", "lab_check": "Against seven measured couplings of Zn, Ga and O in crystalline oxides and hydroxides, r²SCAN's median miss was 20%, which misses our bar of 15%, LAK's 20% and HSE06's 18%. r²SCAN's were 20 to 26% too small at three Ga, 43% at the one Zn, and up to 17% too large at three O. With semicore potentials, which we tried afterwards, its median miss was 18%. We found none at In or H, or in a film.", "series": "Quadrupole couplings: perfect cells of amorphous In–Ga–Zn oxide (In:Ga:Zn = 1:4:1)", "cell": {"name": "cell 5", "atoms": "In12 Ga48 Zn12 O102", "side_Å": 12.86, "film's_density_g/cm³": 5.53}, "¹¹⁵In": {"columns": "the atom (and its neighbours), its shortest and longest bonds in Å, C_Q in MHz in r²SCAN, LAK, HSE06 and semicore r²SCAN, and η in r²SCAN", "rows": ["0 (6 O) 2.05 2.40 -285 -284 -300 -299 0.35", "1 (5 O) 2.08 2.27 -162 -158 -172 -163 0.96", "2 (6 O) 2.11 2.55 162 160 170 187 0.47", "3 (7 O) 2.07 2.50 184 182 192 182 0.80", "4 (5 O) 2.07 2.17 -201 -200 -212 -218 0.74", "5 (5 O) 2.09 2.17 252 250 267 290 0.13", "6 (6 O) 2.09 2.33 -162 -161 -171 -177 0.91", "7 (6 O) 2.11 2.26 -141 -139 -147 -146 0.30", "8 (5 O) 2.01 2.46 390 387 411 412 0.39", "9 (5 O) 2.08 2.29 -266 -264 -281 -296 0.23", "10 (5 O) 2.06 2.26 318 313 337 363 0.42", "11 (5 O) 2.12 2.18 -189 -187 -198 -210 0.80"], "mean_size_of_C_Q_MHz": {"all": {"r²SCAN": 226, "LAK": 224, "HSE06": 238, "semicore r²SCAN": 245}, "the 7 with 5 O": {"r²SCAN": 254, "LAK": 251, "HSE06": 268, "semicore r²SCAN": 279}, "the 4 with 6 O": {"r²SCAN": 187, "LAK": 186, "HSE06": 197, "semicore r²SCAN": 202}}}, "⁷¹Ga": {"columns": "the atom (and its neighbours), its shortest and longest bonds in Å, C_Q in MHz in r²SCAN, LAK, HSE06 and semicore r²SCAN, and η in r²SCAN", "rows": ["12 (4 O) 1.86 1.90 17.6 17.5 18.0 19.6 0.91", "13 (4 O) 1.81 1.87 -19.8 -19.9 -20.6 -21.9 0.17", "14 (4 O) 1.81 1.93 -12.8 -12.7 -13.4 -14.0 0.55", "15 (4 O) 1.82 1.89 -15.1 -15.0 -15.6 -16.8 0.73", "16 (5 O) 1.83 2.18 20.0 20.5 20.7 20.6 0.67", "17 (4 O) 1.82 1.90 -14.8 -14.8 -15.5 -16.3 0.61", "18 (5 O) 1.87 2.05 -5.2 -5.3 -5.6 -5.9 0.92", "19 (6 O) 1.96 2.07 -8.3 -8.4 -8.7 8.4 0.91", "20 (5 O) 1.85 2.15 13.2 13.2 13.5 14.3 0.86", "21 (4 O) 1.81 1.90 16.9 17.2 17.7 18.2 0.41", "22 (4 O) 1.85 1.90 13.1 13.1 13.6 14.5 0.94", "23 (4 O) 1.83 1.93 -15.5 -15.5 -16.1 -17.1 0.96", "24 (5 O) 1.86 2.12 -28.7 -29.0 -29.9 -31.6 0.60", "25 (5 O) 1.87 2.04 4.6 4.6 4.9 4.1 0.29", "26 (4 O) 1.84 1.91 -14.4 -14.6 -14.8 -15.6 0.34", "27 (4 O) 1.78 1.93 -23.9 -24.0 -25.1 -26.3 0.51", "28 (4 O) 1.84 1.89 -12.5 -12.6 -13.2 -13.9 0.47", "29 (5 O) 1.87 2.13 -13.1 -13.3 -13.7 -14.7 0.76", "30 (4 O) 1.82 1.87 20.7 20.6 21.3 23.1 0.47", "31 (4 O) 1.82 1.88 -8.6 -8.6 -8.9 -9.9 0.51", "32 (5 O) 1.87 2.09 -25.0 -25.3 -26.2 -27.6 0.30", "33 (4 O) 1.83 1.91 -15.4 -15.5 -16.1 16.9 0.93", "34 (4 O) 1.81 1.91 19.0 19.0 19.8 20.4 0.65", "35 (5 O) 1.82 2.14 -13.7 -13.7 -14.2 -15.1 0.86", "36 (5 O) 1.91 2.02 15.8 16.0 16.3 17.4 0.48", "37 (4 O) 1.78 1.87 -20.9 -20.9 -21.9 -23.4 0.65", "38 (4 O) 1.79 1.89 15.7 15.6 16.4 17.1 0.43", "39 (4 O) 1.81 1.87 11.3 11.3 11.8 12.4 0.85", "40 (4 O) 1.80 1.88 -16.9 -16.9 -17.6 -18.4 0.30", "41 (4 O) 1.81 1.90 9.8 9.9 10.3 10.7 0.43", "42 (4 O) 1.79 1.91 -19.1 -19.1 -20.0 -21.3 0.64", "43 (4 O) 1.82 1.86 14.6 14.7 14.9 15.8 0.70", "44 (4 O) 1.85 1.87 21.6 21.5 22.1 24.2 0.64", "45 (4 O) 1.82 1.86 13.1 13.0 13.5 14.4 0.24", "46 (5 O) 1.87 2.10 15.5 15.5 16.1 16.8 0.84", "47 (5 O) 1.87 2.06 20.4 20.4 20.9 22.0 0.45", "48 (5 O) 1.87 2.01 -13.7 -13.9 -14.3 -15.3 0.84", "49 (5 O) 1.82 1.99 16.5 -16.5 -17.1 17.7 0.98", "50 (4 O) 1.84 1.92 23.1 23.1 23.8 25.2 0.53", "51 (4 O) 1.82 1.88 10.9 10.8 11.3 12.0 0.89", "52 (4 O) 1.81 1.94 17.5 17.5 18.0 19.0 0.30", "53 (5 O) 1.85 2.04 -14.6 -14.7 -15.0 -15.1 0.78", "54 (4 O) 1.78 1.87 -21.1 -21.0 -22.0 -23.2 0.59", "55 (5 O) 1.88 2.16 -16.3 -16.6 -17.0 -17.3 0.82", "56 (5 O) 1.85 2.11 13.7 13.9 14.1 14.7 0.86", "57 (5 O) 1.91 2.04 -11.4 -11.5 -11.7 -12.6 0.87", "58 (4 O) 1.82 1.86 11.1 11.1 11.6 12.7 0.69", "59 (4 O) 1.80 1.89 19.5 19.5 20.2 21.4 0.93"], "mean_size_of_C_Q_MHz": {"all": {"r²SCAN": 15.8, "LAK": 15.8, "HSE06": 16.4, "semicore r²SCAN": 17.2}, "the 30 with 4 O": {"r²SCAN": 16.2, "LAK": 16.2, "HSE06": 16.8, "semicore r²SCAN": 17.9}, "the 17 with 5 O": {"r²SCAN": 15.4, "LAK": 15.5, "HSE06": 16.0, "semicore r²SCAN": 16.6}}}, "⁶⁷Zn": {"columns": "the atom (and its neighbours), its shortest and longest bonds in Å, C_Q in MHz in r²SCAN, LAK, HSE06 and semicore r²SCAN, and η in r²SCAN", "rows": ["60 (5 O) 1.89 2.34 -27.0 -27.2 -28.0 -27.0 0.77", "61 (5 O) 1.99 2.08 18.9 19.2 18.9 17.9 0.21", "62 (4 O) 1.92 2.00 12.6 12.9 12.9 13.4 0.70", "63 (4 O) 1.90 2.00 -13.2 -13.5 -13.8 -14.1 0.49", "64 (4 O) 1.87 2.09 25.9 26.4 26.4 26.2 0.62", "65 (5 O) 1.91 2.22 -14.6 -14.9 -15.4 -15.1 0.78", "66 (5 O) 2.02 2.14 17.6 18.1 17.7 18.8 0.68", "67 (4 O) 1.87 2.11 -31.3 -31.6 -32.7 -32.0 0.48", "68 (5 O) 1.89 2.22 -21.4 -21.9 -22.2 -20.8 0.49", "69 (4 O) 1.88 2.16 28.9 29.4 29.8 29.8 0.78", "70 (4 O) 1.89 2.15 -29.7 -30.0 -31.2 -30.3 0.55", "71 (4 O) 1.89 2.22 41.8 42.7 42.4 42.8 0.35"], "mean_size_of_C_Q_MHz": {"all": {"r²SCAN": 23.6, "LAK": 24.0, "HSE06": 24.3, "semicore r²SCAN": 24.0}, "the 7 with 4 O": {"r²SCAN": 26.2, "LAK": 26.6, "HSE06": 27.0, "semicore r²SCAN": 26.9}, "the 5 with 5 O": {"r²SCAN": 19.9, "LAK": 20.2, "HSE06": 20.4, "semicore r²SCAN": 19.9}}}, "¹⁷O": {"columns": "the atom (and its neighbours), its shortest and longest bonds in Å, C_Q in MHz in r²SCAN, LAK, HSE06 and semicore r²SCAN, and η in r²SCAN", "rows": ["72 (Ga3) 1.84 1.88 5.41 5.04 5.62 5.43 0.32", "73 (InGa2Zn) 1.84 2.34 -2.56 -2.40 -2.68 -2.57 0.74", "74 (Ga2Zn2) 1.86 2.22 3.81 3.60 3.93 3.81 0.56", "75 (Ga2Zn2) 1.83 2.14 -2.72 -2.60 -2.86 -2.74 0.74", "76 (InGa2) 1.86 2.13 5.28 4.82 5.56 5.29 0.63", "77 (InGaZn) 1.79 2.09 3.75 3.41 3.96 3.76 0.80", "78 (InGa3) 1.93 2.25 3.47 3.40 3.44 3.47 0.58", "79 (InGa3) 1.95 2.30 2.11 1.98 2.22 2.14 0.50", "80 (Ga3) 1.87 1.93 6.02 5.64 6.20 6.03 0.49", "81 (InGaZn) 1.80 2.09 5.26 4.86 5.46 5.26 0.56", "82 (InGa3) 1.84 2.50 2.86 2.74 2.95 2.87 0.47", "83 (InGa2) 1.97 2.07 3.23 3.00 3.39 3.23 0.54", "84 (Ga2Zn) 1.82 2.06 4.79 4.46 4.95 4.80 0.78", "85 (InGa2) 1.87 2.18 5.63 5.25 5.85 5.65 0.34", "86 (Ga2Zn) 1.82 1.87 5.57 5.15 5.78 5.59 0.59", "87 (InGa2) 1.85 2.10 5.83 5.48 6.04 5.85 0.27", "88 (InGa2) 1.83 2.09 5.72 5.30 5.95 5.72 0.19", "89 (InGaZn) 1.82 2.11 5.32 4.97 5.51 5.33 0.29", "90 (Ga3) 1.84 1.96 4.79 4.48 5.01 4.81 0.74", "91 (In2Ga) 1.87 2.15 6.94 6.60 7.14 6.93 0.33", "92 (GaZn2) 1.82 2.03 4.66 4.36 4.83 4.66 0.47", "93 (InGa2) 1.90 2.18 4.40 4.16 4.60 4.41 0.81", "94 (Ga2Zn) 1.81 2.09 4.43 4.23 4.56 4.44 0.48", "95 (Ga2Zn2) 1.91 2.07 4.26 4.14 4.32 4.26 0.48", "96 (InGa2) 1.93 2.14 5.75 5.47 5.89 5.76 0.11", "97 (InGa2) 1.83 2.24 5.72 5.26 5.98 5.74 0.45", "98 (Ga3) 1.84 1.95 5.84 5.58 6.01 5.86 0.40", "99 (Ga3) 1.86 1.99 5.49 5.13 5.69 5.51 0.17", "100 (Ga3) 1.85 1.94 4.06 3.78 4.23 4.07 0.40", "101 (In2Ga) 1.85 2.14 5.24 -4.82 5.53 5.25 0.96", "102 (Ga3Zn) 1.96 2.01 -2.81 -2.75 -2.86 -2.80 0.12", "103 (InGaZn) 1.84 2.26 5.15 4.84 5.31 5.15 0.39", "104 (Ga3) 1.87 2.02 5.06 4.76 5.24 5.07 0.57", "105 (Ga3) 1.89 1.90 6.02 5.66 6.21 6.03 0.27", "106 (In2GaZn) 1.85 2.34 3.62 3.34 3.80 3.61 0.89", "107 (Ga2Zn) 1.87 1.90 6.78 6.49 6.91 6.80 0.21", "108 (Ga2Zn) 1.82 2.22 5.71 5.27 5.92 5.73 0.90", "109 (Ga2Zn) 1.81 1.96 6.15 5.81 6.29 6.16 0.42", "110 (Ga3) 1.82 1.97 5.70 5.26 5.90 5.72 0.34", "111 (Ga2Zn) 1.81 2.07 -4.72 -4.46 -4.92 -4.74 0.78", "112 (InGa2Zn) 1.88 2.40 -4.16 -4.01 -4.27 -4.16 0.46", "113 (InGa2) 1.82 2.17 5.40 5.02 5.61 5.42 0.08", "114 (InGa2) 1.83 2.35 -4.48 -4.26 -4.63 -4.50 0.92", "115 (Ga3) 1.86 1.87 6.01 5.57 6.24 6.03 0.35", "116 (Ga3Zn) 1.82 2.14 -3.15 -2.96 -3.26 -3.16 0.56", "117 (In2Zn) 1.89 2.12 4.84 4.46 5.07 4.84 0.69", "118 (InGaZn) 1.81 2.17 -3.72 -3.50 -3.90 -3.73 0.79", "119 (Ga3) 1.83 2.04 4.25 3.97 4.38 4.26 0.79", "120 (InGa2) 1.83 2.13 6.47 6.04 6.66 6.49 0.08", "121 (InGa2) 1.81 2.07 4.75 4.46 4.93 4.76 0.40", "122 (Ga2Zn) 1.86 1.89 4.96 4.73 5.10 4.98 0.80", "123 (InGa2Zn) 1.88 2.29 -4.14 -3.96 -4.26 -4.15 0.25", "124 (InGa2) 1.87 2.15 3.24 3.05 3.36 3.25 0.78", "125 (InGaZn2) 1.94 2.22 2.46 2.38 2.53 2.47 0.96", "126 (Ga2Zn) 1.88 1.90 3.75 3.53 3.89 3.76 0.22", "127 (InGa2) 1.84 2.16 6.12 5.74 6.33 6.13 0.03", "128 (In2Ga) 1.94 2.12 3.72 3.49 3.90 3.72 0.76", "129 (Ga3) 1.86 2.07 5.15 4.92 5.28 5.17 0.44", "130 (InGaZn) 1.83 2.05 3.91 3.64 4.05 3.91 0.51", "131 (Ga3) 1.84 1.98 5.18 4.95 5.28 5.19 0.32", "132 (In2Ga) 1.84 2.33 4.68 4.41 4.84 4.68 0.68", "133 (Ga3Zn) 1.85 2.20 3.92 3.69 4.08 3.94 0.56", "134 (Ga3) 1.85 1.99 4.79 4.52 4.93 4.81 0.26", "135 (InGa2) 1.87 2.13 5.83 5.53 6.03 5.84 0.70", "136 (InGa2) 1.84 2.12 5.71 5.32 5.93 5.73 0.45", "137 (In2Ga) 1.84 2.27 5.67 5.27 5.92 5.68 0.25", "138 (Ga2Zn) 1.83 1.97 4.80 4.54 4.94 4.82 0.70", "139 (InGa2) 1.81 2.08 5.15 4.85 5.30 5.16 0.23", "140 (Ga2Zn) 1.87 2.04 -3.40 -3.22 -3.54 -3.41 0.48", "141 (InGa3) 1.93 2.19 1.53 1.38 1.67 1.53 0.50", "142 (In2Ga2) 1.90 2.46 2.19 2.01 2.31 2.19 0.65", "143 (InGa2) 1.82 2.11 4.82 4.47 5.02 4.83 0.85", "144 (GaZn2) 1.81 1.98 -4.80 -4.50 -5.01 -4.81 0.97", "145 (InGaZn) 1.83 2.09 5.19 4.84 5.39 5.19 0.28", "146 (Ga3) 1.86 1.96 6.09 5.80 6.20 6.10 0.56", "147 (Ga3) 1.86 1.88 5.76 5.32 6.00 5.78 0.17", "148 (Ga2Zn) 1.78 2.22 5.15 4.87 5.29 5.16 0.80", "149 (InGa2) 1.83 2.27 5.43 5.02 5.65 5.45 0.39", "150 (Ga3) 1.87 1.89 5.95 5.45 6.18 5.97 0.35", "151 (Ga3) 1.83 1.90 5.61 5.22 5.85 5.64 0.25", "152 (Ga3Zn) 1.87 2.12 -3.01 -2.96 -3.06 -3.03 0.21", "153 (GaZn2) 1.78 2.02 5.24 4.96 5.36 5.24 0.81", "154 (Ga3) 1.84 1.91 6.11 5.75 6.30 6.13 0.23", "155 (InGa2) 1.85 2.14 5.72 5.32 5.94 5.75 0.81", "156 (InGaZn) 1.82 2.18 4.15 3.98 4.24 4.15 0.59", "157 (InGaZn) 1.82 2.12 5.32 5.09 5.45 5.33 0.35", "158 (Ga3) 1.82 1.94 6.71 6.25 6.92 6.72 0.16", "159 (InGa2) 1.81 2.04 4.33 4.05 4.47 4.33 0.30", "160 (Ga3) 1.85 2.16 -6.03 -5.69 -6.28 -6.06 0.78", "161 (Ga2Zn) 1.82 2.00 5.83 5.46 6.00 5.84 0.52", "162 (InGa2Zn) 1.85 2.21 2.67 2.58 2.77 2.68 0.29", "163 (InGaZn) 1.79 2.26 5.49 5.16 5.67 5.50 0.46", "164 (InGa2) 1.90 2.08 5.53 5.08 5.79 5.53 0.05", "165 (InGaZn) 1.78 2.09 -4.52 -4.25 -4.70 -4.53 0.48", "166 (Ga2Zn2) 1.93 2.15 -2.01 -2.00 -2.03 -2.02 0.32", "167 (InGa2) 1.84 2.17 6.22 5.92 6.38 6.23 0.21", "168 (InGa2Zn) 1.85 2.22 3.35 3.10 3.53 3.35 0.31", "169 (InGa2) 1.81 2.09 5.17 4.76 5.42 5.18 0.12", "170 (InGa3) 1.86 2.55 3.85 3.69 3.98 3.86 0.47", "171 (InGa2Zn) 1.84 2.27 -2.84 -2.74 -2.92 -2.85 0.56", "172 (InGa2Zn) 1.89 2.27 -1.73 -1.71 -1.74 -1.73 0.85", "173 (In2Ga2) 1.87 2.33 -2.76 -2.64 -2.82 -2.77 0.60"], "mean_size_of_C_Q_MHz": {"all": {"r²SCAN": 4.68, "LAK": 4.4, "HSE06": 4.85, "semicore r²SCAN": 4.69}, "the 78 with 3 metals": {"r²SCAN": 5.2, "LAK": 4.87, "HSE06": 5.38, "semicore r²SCAN": 5.21}, "the 24 with 4 metals": {"r²SCAN": 3.0, "LAK": 2.86, "HSE06": 3.09, "semicore r²SCAN": 3.01}}}, "run_times": ["r²SCAN ground state, with core levels and field gradients, in VASP (174 atoms): 490 s on 16 vCPUs (Intel Xeon).", "LAK ground state, with core levels and field gradients, in VASP (174 atoms): 801 s on 16 vCPUs (Intel Xeon).", "HSE06 ground state, with core levels and field gradients, in VASP (174 atoms): 3,892 s on 16 vCPUs (AMD EPYC).", "semicore r²SCAN ground state, with core levels and field gradients, in VASP (174 atoms): 2,086 s on 16 vCPUs (AMD EPYC)."]}